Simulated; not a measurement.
{"formula": "Rb2VTeSe2", "space_group": "C2/m", "property": "magnetic ordering temperature, exchange couplings and magnons", "method": {"name": "r²SCAN linear response, with a classical Monte Carlo", "program": "The DFT code and UppASD 6.0.2"}, "notes": ["The spins are turned slightly, with all the electrons free to relax, and the energy is mapped on E = −Σ J e·e over pairs of unit vectors, so a positive J favours parallel spins.", "The Curie–Weiss temperature is much rougher than an ordering temperature, and can have the wrong sign where couplings compete.", "A coupling's neighbours are the number of such pairs that an atom of its first site has, on average.", "With the same couplings, quantum spins S would have mean-field and Curie–Weiss temperatures (S + 1)/S times as large as these classical ones.", "The values leave out spin–orbit coupling.", "The remaining notes are on the crystal's structure and ground state.", "Without a U, the gap in r²SCAN+rVV10 of a compound with moments on an open d shell can be several times too narrow.", "r²SCAN+rVV10 can choose the wrong magnetic order, or give one to a crystal that really has none."], "caution": "Some of these results are doubtful; see the notes after them.", "structure": {"cell": {"a": 13.931, "b": 7.301, "c": 10.175, "beta": 125.41}, "sites": [["Rb", "4i", 0.0784, 0, 0.3589], ["Rb", "4i", 0.2786, 0, 0.1627], ["V", "4i", 0.3944, 0, 0.8387], ["Te", "4i", 0.3982, 0, 0.5958], ["Se", "4g", 0, 0.2424, 0], ["Se", "4i", 0.2087, 0, 0.7752]], "relaxed_in": "r²SCAN+rVV10", "starting_structure": "a calculated one from the Open Quantum Materials Database"}, "values": {"neel_temperature_K": null, "mean_field_temperature_K": null, "curie_weiss_temperature_K": -286, "model_keeps_the_order": true, "magnon_bandwidth_meV": null, "mean_spins_by_hirshfeld_partitioning_μB": {"V": 0.57}, "chief_couplings": [{"pair": "V–V", "distance_Å": 2.87, "neighbours": 1, "spins": "opposed", "J_meV": -71.2}, {"pair": "V–V", "distance_Å": 7.3, "neighbours": 2, "spins": "opposed", "J_meV": -0.6}, {"pair": "V–V", "distance_Å": 7.84, "neighbours": 2, "spins": "parallel", "J_meV": -0.27}, {"pair": "V–V", "distance_Å": 7.86, "neighbours": 4, "spins": "half opposed", "J_meV": -0.06}, {"pair": "V–V", "distance_Å": 9.12, "neighbours": 4, "spins": "half opposed", "J_meV": -0.08}]}, "ground_state": {"method": "r²SCAN+rVV10", "program": "dft", "energy_above_hull_meV_per_atom": 27, "magnetic_order": "antiferromagnetic"}, "notes_on_the_results": {"notes": ["In this calculation it is an insulator. The spins of V are given the atoms' own moments, by Hirshfeld's partitioning, since the DFT code's figure for the moment that turns with each is much smaller, or of the other sign. The magnons depend on that choice, and are rough.", "All of one atom's couplings add up to: V +71.8 meV. In such a sum each counts as positive where it favours this order. The model fades them out between 7 and 14 Å, and each sum is of the faded ones, though the chief couplings are given whole. In the model, parallel spins lie 73 meV per spin above this order, with the structure held.", "This order isn't quite stable in the model, but cooling it in UppASD finds nothing that is lower by a thousandth of its energy.", "In a classical Monte Carlo (UppASD) it is disordered even at a twenty-fifth of the 278 K of mean field, so no ordering temperature or magnons are given. Its couplings of over a twentieth of the strongest join the spins only into small groups.", "The response is on a k-mesh of 45 points, with a smearing of 0.05 eV.", "The remaining notes are on the crystal's structure and ground state.", "The crystal's relaxation began in space group P-1 with 12 atoms in the primitive cell, and ended within 0.03 Å of the higher symmetry of space group C2/m."]}, "run_times": {"this_property": ["r²SCAN single point (24 atoms, 24 k-points, spin-polarised, light settings): 8 s on 16 vCPUs (AMD EPYC).", "r²SCAN single point with exchange couplings (24 atoms, 45 k-points, spin-polarised): 22 min on 16 vCPUs (Intel Xeon).", "UppASD, classical Heisenberg Monte Carlo temperature scan with the model's ground state and spin waves (4 spins and 116 couplings per cell, supercells of some thousands of spins): 18 s on 2 vCPUs (AMD EPYC).", "Together these used 6.0 vCPU-hours."]}}